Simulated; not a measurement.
{"formula": "Ni3Cu", "space_group": "Pnma", "property": "magnetocrystalline anisotropy and orbital moments", "method": {"name": "r²SCAN with spin–orbit coupling, in the projected form, by second variation, summed by tetrahedra, without the spins' canting", "program": "dft", "known_error": "On 20 ferromagnetic metals in our tests, given their measured structures and orders, it had the measured easy direction for 16 and the anisotropy constant within a factor of two for 10, but another order can reverse its sign. r²SCAN has no unique form for spins that can tilt. On 60 random magnets with small cells, in the DFT code but with smearing, older PAW data and coarser k-meshes, the spin–orbit part in its multicollinear form, which we trust less, differed from the projected form's by a median of 21%, and had the other sign for 6."}, "notes": ["The anisotropy field is 2K/M, the magnetic hardness is √(K/μ₀M²), and the bound on the energy product is for a coercivity as large as that field.", "The anisotropy is for 0 K, and includes the dipolar energy. We haven't tested the orbital moments against measurements.", "An element's sites are numbered as they come in the structure.", "The remaining notes are on the crystal's structure and ground state.", "r²SCAN can give a metal moments that are too large, or that the real one lacks, and can choose the wrong order."], "caution": "The crystal's structure or ground state is in some doubt; see the notes after the results.", "structure": {"cell": {"a": 4.269, "b": 8.121, "c": 4.949}, "sites": [["Ni", "4c", 0.0841, 0.25, 0.1324], ["Ni", "8d", 0.2465, 0.5017, 0.8769], ["Cu", "4c", 0.0825, 0.25, 0.6279]], "relaxed_in": "r²SCAN", "starting_structure": "a calculated one from the Alexandria database"}, "values": {"anisotropy_constant_MJ_per_m3": 0.13, "anisotropy_energy_meV_per_magnetic_atom": 0.012, "easy_axis": "c", "hard_axis": "b", "direction_is_clear_of_the_k_point_error": true, "anisotropy_field_T": 0.62, "magnetic_hardness_parameter": 0.75, "bound_on_the_energy_product_kJ_per_m3": 59, "spin_magnetisation_T": 0.54, "orbital_moments_μB": {"spins along c": {"Ni1": 0.053, "Ni2": 0.053}, "spins along a": {"Ni1": 0.047, "Ni2": 0.053}}}, "ground_state": {"method": "r²SCAN", "program": "dft", "energy_above_hull_meV_per_atom": 57, "magnetic_order": "ferromagnetic"}, "notes_on_the_results": {"notes": ["Spin–orbit coupling is added to the collinear state by second variation. In r²SCAN the spin moments within atomic spheres are Ni1 0.72, Ni2 0.74 μB.", "The easiest direction is c. Spins along a cost 0.0120 meV per magnetic atom more, and along b, the hardest, 0.0215. The barrier between the first two is K = 0.134 MJ/m³, to within about 0.048 from the k-points and how they are summed.", "In meV per magnetic atom, the energy along a less that along c is made of +0.0042 from spin–orbit coupling in second variation with smearing, +0.0086 from removing the smearing and −0.0009 from the dipolar fields between the atoms (without a sample's shape). Half the change in each element's spin–orbit energy is Ni −0.0085, Cu +0.0126. That splits what two elements cause together equally between them, and would add up to the first part if second order were exact. The shares leave out what removing the smearing adds, so they are at best a rough guide to which element causes the anisotropy.", "Orbital moments are means over a site's atoms, projected on orthogonalised (Löwdin) atomic orbitals, in second variation, and positive where parallel to the atom's spin.", "The dipolar part is summed over the spin density of the run without spin–orbit coupling. It leaves out each atom's field on itself, taking an atom to be all the points that lie nearest to it.", "In its projected form, r²SCAN sees the spin density only along the direction that is being tested, so a tilt of the spins away from that direction has no exchange field. Symmetry lets the spins cant when they lie along some of these directions. The projected form leaves out the energy of that canting, which can exceed the whole anisotropy, and reverse its sign.", "The finest k-mesh has 2,048 points. The directions' energies are summed on it by tetrahedra, which have no smearing but converge more slowly with the k-mesh. The density, the spin and orbital moments and the elements' shares have a Gaussian smearing of 0.1 eV. The PAW data and the cutoff, of 528 eV, are the defaults of the DFT code.", "The remaining notes are on the crystal's structure and ground state.", "Another structure of this formula, one from Alexandria in space group R-3m, lies 31 meV per atom below the crystal."]}, "run_times": {"this_property": ["r²SCAN single point (16 atoms, 256 k-points, spin-polarised): 39 s on 8 vCPUs (Intel Xeon).", "NumPy and SciPy, dipolar sum over the spin density: 6 s on 8 vCPUs (Intel Xeon).", "r²SCAN single point with force-theorem magnetic anisotropy, continued from the converged state (16 atoms, 256 k-points, 2,048-point k-mesh for the non-self-consistent bands, spin-polarised): 6.8 min on 8 vCPUs (Intel Xeon).", "Together these used 60 vCPU-minutes."]}}